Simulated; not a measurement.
{"formula": "C15H15NO", "space_group": "P2_1", "property": "band gap", "method": {"name": "HSE06, without phonons or spin–orbit coupling, but for the values that name the coupling", "program": "dft", "known_error": "In our tests on crystals of molecules or rare-gas atoms, HSE06's gap was 2 to 4.6 eV narrower than our G₀W₀'s and 3.8 narrower than one measured band gap, though 0.3 above one edge of absorption."}, "notes": ["Coordinates of k are in the reciprocal axes of the conventional cell."], "structure": {"cell": {"a": 7.152, "b": 10.04, "c": 8.506, "beta": 107.68}, "sites": [["C", "2a", 0.0219, 0, 0.1265], ["C", "2a", 0.0367, 0.237, 0.6457], ["C", "2a", 0.0569, 0.211, 0.491], ["C", "2a", 0.1103, 0.3781, 0.906], ["C", "2a", 0.139, 0.3419, 0.7406], ["C", "2a", 0.1751, 0.2911, 0.4273], ["C", "2a", 0.2365, 0.9857, 0.1896], ["C", "2a", 0.2617, 0.4199, 0.6781], ["C", "2a", 0.2785, 0.3958, 0.5222], ["C", "2a", 0.3075, 0.4056, 0.0362], ["C", "2a", 0.334, 0.9386, 0.7153], ["C", "2a", 0.3506, 0.5247, 0.124], ["C", "2a", 0.3757, 0.8199, 0.8039], ["C", "2a", 0.4474, 0.3038, 0.0724], ["C", "2a", 0.4706, 0.0413, 0.753], ["H", "2a", 0.0206, 0.6268, 0.5787], ["H", "2a", 0.0579, 0.6748, 0.3068], ["H", "2a", 0.0435, 0.5882, 0.8382], ["H", "2a", 0.0811, 0.1915, 0.9747], ["H", "2a", 0.1352, 0.9515, 0.9402], ["H", "2a", 0.187, 0.2734, 0.3048], ["H", "2a", 0.1954, 0.9507, 0.6189], ["H", "2a", 0.246, 0.6062, 0.098], ["H", "2a", 0.2962, 0.8857, 0.2054], ["H", "2a", 0.2685, 0.7401, 0.7769], ["H", "2a", 0.3227, 0.0616, 0.2705], ["H", "2a", 0.3456, 0.4999, 0.7531], ["H", "2a", 0.3731, 0.4576, 0.4744], ["H", "2a", 0.4167, 0.2111, 0.0035], ["H", "2a", 0.4385, 0.1349, 0.6863], ["O", "2a", 0.0092, 0.2782, 0.9643], ["N", "2a", 0.1413, 0.0295, 0.018]], "relaxed_in": "r²SCAN+rVV10", "starting_structure": "a measured one from the Crystallography Open Database"}, "values": {"band_gap_eV": 5.27, "gap_type": "indirect", "valence_top_at": "zone-boundary point k = (0, 0, 0.5)", "conduction_bottom_at": "zone-boundary point k = (0.5, 0, −0.5)", "least_direct_gap_eV": 5.37, "least_direct_gap_at": "zone-boundary point k = (0.5, 0, −0.5)", "band_gap_with_spin_orbit_eV": 5.27}, "ground_state": {"method": "r²SCAN+rVV10", "program": "dft", "energy_above_hull_meV_per_atom": 196, "band_gap_eV": 4.49, "magnetic_order": "none"}, "notes_on_the_results": {"notes": ["Spin–orbit coupling doesn't change the gap in r²SCAN on this structure, and so is taken not to change HSE06's."]}, "run_times": {"this_property": ["HSE06 single point with band energies (64 atoms, 12 k-points, bands at 9 k-points): 74 s on 16 vCPUs (Intel Xeon).", "r²SCAN single point, 2 runs (64 atoms): 8 s (20 k-points) and 53 s (72 k-points) on 16 vCPUs.", "r²SCAN single point with band energies, 2 runs (64 atoms, 20 k-points): 23 s (bands at 62 k-points) and 38 s (bands at 69 k-points) on 16 vCPUs (AMD EPYC).", "r²SCAN+SOC single point with band energies (64 atoms, 20 k-points, with a search for the band edges over many further k-points): 1.7 min on 16 vCPUs (AMD EPYC).", "Together these used 80 vCPU-minutes.", "Of these, the runs added for a study of the band edges with spin–orbit coupling (methods run: r²SCAN, r²SCAN+SOC) used 60 vCPU-minutes.", "A calculation may also rest on runs that weren't added for it."]}}